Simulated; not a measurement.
{"material": "amorphous Si₅₈Al₃₃Sr₉ oxynitride with 50% N", "nominal_atomic_percent": {"Al": 13.77, "N": 29.13, "O": 29.13, "Si": 24.21, "Sr": 3.76}, "how_its_cells_were_made": "The learned potential PET-MAD-S 1.6 cooled 6 melts of about 102 atoms (starting temperature 3600 to 4400 K) at 80 to 97 K/ps, with its pressure corrected to DFT's, to 45% of their starting temperature, and then to 300 K in a few ps. VASP, in r²SCAN+rVV10 without spin, then relaxed each glass's atoms and volume at 0 K. Springs kept the hot anions from pairing. So fast a quench leaves more disorder than a real glass has, and the composition may really crystallise or unmix.", "cells": 6, "density": {"method": "The volume that VASP's r²SCAN+rVV10 gave after the learned potential's quench.", "known_error": "It was 4% from the measured density (root mean square) in 45 oxide glasses and dense films.", "g_per_cm3": 3.08}, "thermal_conductivity": {"method": "Calculated by the harmonic theory of Allen and Feldman, in r²SCAN+rVV10 without spin, by our plane-wave PAW DFT code. That relaxed each cell's atoms again at its volume, to 0.003 eV/Å, and found its force constants by perturbation theory, at 500 eV and Γ. They were interpolated to 4×4×4 wavevectors, with the long-ranged forces of the Born charges. A mode's diffusivity sums its couplings to the others by the heat flux, and we gave that sum's delta function a Gaussian's standard deviation of 1.5 to 1.6 meV, which is four spacings of the lower half of the modes. The modes have Bose–Einstein statistics, and the structure is frozen at every temperature. Anharmonicity, the long free paths of sound waves, any electrons' heat and a film's interfaces are left out.", "known_error": "It usually reads low, and it failed its check on films. For about 55 bulk oxide glasses at room temperature, it gave a median 0.8 of the measured value, and 0.65 to 1.1 for eight in ten. About a quarter of those were measured as diffusivities, which we multiplied by our own heat capacities. For 19 oxide and nitride films the median was 0.8 too, but that range was 0.5 to 1.6, and it predicted the changes between one laboratory's films no better than assuming none. In–Zn and In–Ga–Zn oxides read 0.45 to 0.75, and no oxide of Hf or Zr could be checked. Other temperatures are nearly unchecked, and the cold values can be much lower still, as Si₃N₄'s was at 100 K.", "numerical_tests": "In tests on three to fourteen oxide cells each, other k-points, a higher cutoff or HSE06 moved the value at 300 K by under 2%. Twice the atoms moved Al₂O₃'s by 2%, and SiO₂'s by −1 ± 8%. VASP's force constants, with our own sum, agreed within 3% in two cells.", "at_300_k_w_per_m_k": 1.09, "its_standard_error_over_the_cells": 0.01, "by_cell_at_300_k_w_per_m_k": {"1": 1.07, "2": 1.06, "3": 1.13, "4": 1.09, "5": 1.07, "6": 1.09}, "thermal_diffusivity_at_300_k_mm2_per_s": 0.524, "by_temperature_w_per_m_k": {"100 K": 0.438, "150 K": 0.676, "200 K": 0.855, "250 K": 0.987, "300 K": 1.09, "400 K": 1.22, "500 K": 1.3, "600 K": 1.35}}, "minimum_thermal_conductivity": {"method": "Cahill and Pohl's formula, for comparison, with the speeds of sound from Voigt's averages of VASP's r²SCAN+rVV10 elastic constants. For those a learned potential proposed how the ions follow a strain.", "known_error": "For about 75 oxides and nitrides, the value at 300 K was a median 1.0 times the measured one, and 0.7 to 1.6 for eight in ten. Such cells' Young's moduli average about a fifth under the measured ones, so the speeds are probably a tenth low.", "longitudinal_and_transverse_speeds_km_per_s": [7.75, 4.38], "at_300_k_w_per_m_k": 1.3, "at_high_temperature_w_per_m_k": 1.7}, "thermodynamics": {"method": "Our harmonic sums over the same r²SCAN+rVV10 modes of our DFT code, at constant volume.", "known_error": "They weren't checked against measurements. They leave out anharmonicity, expansion, the glass transition and the configurational entropy.", "heat_capacity_j_per_g_k": {"100 K": 0.206, "150 K": 0.349, "200 K": 0.476, "250 K": 0.583, "300 K": 0.672, "400 K": 0.802, "500 K": 0.886, "600 K": 0.942}, "vibrational_entropy_at_300_k_j_per_k_and_mole_of_atoms": 13.0, "zero_point_energy_mev_per_atom": 99.3}, "vibrations": {"method": "Our sums over the same harmonic r²SCAN+rVV10 modes and Allen–Feldman diffusivities of our DFT code, with the cells pooled. A participation ratio is 1 where all atoms share a mode's energy equally.", "known_error": "They weren't checked against measurements. In four cells of various glasses, VASP's wavenumbers agreed within about 5 cm⁻¹ (root mean square). So small a cell describes the lowest band poorly, and overstates a localised mode's participation ratio.", "columns": ["per cent of the modes", "their mean diffusivity in mm²/s", "per cent of the conductivity at 300 K", "their mean participation ratio at Γ", "per cent of the infrared intensity at Γ, by the Born charges of every cell"], "by_wavenumber_per_cm": {"0 to 100": [3.5, 0.916, 9.9, 0.08, 0.4], "100 to 200": [10.6, 0.695, 22.0, 0.35, 1.3], "200 to 300": [13.0, 0.64, 23.2, 0.46, 2.1], "300 to 400": [13.4, 0.563, 18.9, 0.46, 5.3], "400 to 500": [11.6, 0.438, 11.0, 0.45, 7.5], "500 to 600": [8.9, 0.381, 6.2, 0.39, 7.6], "600 to 700": [8.6, 0.287, 3.7, 0.35, 8.9], "700 to 800": [7.6, 0.211, 1.9, 0.26, 14.0], "800 to 900": [7.0, 0.191, 1.2, 0.19, 19.5], "900 to 1000": [6.9, 0.216, 1.0, 0.18, 16.7], "1000 to 1100": [5.7, 0.231, 0.7, 0.14, 11.2], "1100 to 1200": [3.0, 0.193, 0.2, 0.08, 4.7], "1200 to 1300": [0.2, 0.03, 0.0, 0.02, 0.4], "1300 to 1400": [0.1, 0.017, 0.0, 0.02, 0.3]}}, "dielectric_response": {"method": "Perturbation theory in r²SCAN+rVV10 by our DFT code, on a shifted 2×2×2 mesh, with the ions' part from the harmonic modes at Γ. One soft mode can dominate that part in a cell, so these are medians over every cell.", "known_error": "These weren't themselves checked against measurements. In 356 oxide cells both constants were a median 2% above those of a method in VASP, whose static constant erred by about 25% against measured oxides. That one was 1.6 to 1.8 times too high for five of nine films with much La or Zr, and only 0.4 to 0.6 of the four highest measured constants, those of Nb₂O₅, SrTa₂O₆, LaLuO₃ and a bismuth borate.", "electronic_dielectric_constant": 3.3, "static_dielectric_constant": 8.41, "mean_born_charges_e": {"Al": 2.71, "N": -2.27, "O": -1.94, "Si": 3.13, "Sr": 2.53}}, "run_times": ["r²SCAN+rVV10 relaxation, perturbation theory with a field and Allen–Feldman sums in our DFT code, 6 runs (96 to 103 atoms): 371 to 423 s each on 16 vCPUs (AMD EPYC)."]}